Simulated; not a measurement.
{"formula": "C11H12F2O4", "space_group": "C2", "property": "refractive index and optical absorption", "method": {"name": "r²SCAN+rVV10 by independent particles, moved to HSE06's gap, without excitons, local fields, phonons or spin–orbit coupling", "program": "dft", "known_error": "In our tests on three crystals of molecules or rare-gas atoms the refractive index was 6 to 9% too high, partly because their relaxed cells are denser than the measured ones."}, "notes": ["The onsets rest on HSE06's gap, which is too narrow in such crystals, and leave out excitons, which lower a real edge and so take back much of that error, or reverse it. In our two tests, that gap lay 0.3 and 0.4 eV above the measured edge of absorption.", "Coordinates of k are in the reciprocal axes of the conventional cell.", "The remaining notes are on the crystal's structure and ground state.", "In a crystal of molecules, the gap in r²SCAN+rVV10 was typically 35 to 45% narrower than by G₀W₀ in our tests."], "structure": {"cell": {"a": 14.465, "b": 4.57, "c": 15.528, "beta": 99.29}, "sites": [["C", "4c", 0.0328, 0, 0.3918], ["C", "4c", 0.0457, 0.7933, 0.33], ["C", "4c", 0.0894, 0.6013, 0.1434], ["C", "4c", 0.1122, 0.1464, 0.4316], ["C", "4c", 0.1317, 0.7314, 0.3051], ["C", "4c", 0.1374, 0.5077, 0.2348], ["C", "4c", 0.1526, 0.1997, 0.8415], ["C", "4c", 0.1701, 0.7529, 0.1088], ["C", "4c", 0.2003, 0.0911, 0.4118], ["C", "4c", 0.209, 0.8831, 0.3482], ["C", "4c", 0.2478, 0.0526, 0.8562], ["H", "4c", -0.0038, 0.3271, 0.0838], ["H", "4c", 0.0358, 0.0449, 0.592], ["H", "4c", 0.0298, 0.7477, 0.1449], ["H", "4c", 0.101, 0.0548, 0.8034], ["H", "4c", 0.1058, 0.3024, 0.2517], ["H", "4c", 0.1326, 0.1039, 0.9619], ["H", "4c", 0.1422, 0.5968, 0.9895], ["H", "4c", 0.1559, 0.4026, 0.8049], ["H", "4c", 0.1808, 0.9703, 0.1378], ["H", "4c", 0.2228, 0.337, 0.6688], ["H", "4c", 0.253, 0.3668, 0.099], ["H", "4c", 0.2397, 0.7099, 0.555], ["O", "4c", 0.0642, 0.3541, 0.0905], ["O", "4c", 0.1235, 0.2752, 0.9224], ["O", "4c", 0.1554, 0.7881, 0.0176], ["O", "4c", 0.2332, 0.4501, 0.2265], ["F", "4c", 0.0302, 0.6407, 0.7083], ["F", "4c", 0.1024, 0.3513, 0.4921]], "relaxed_in": "r²SCAN+rVV10", "starting_structure": "a measured one from the Crystallography Open Database"}, "values": {"refractive_index_at_long_wavelengths": 1.65, "electronic_permittivity": 2.73, "refractive_index_at_589_nm": 1.68, "refractive_index_at_589_nm_by_polarisation": {"along b": 1.65, "at 22° from c": 1.66, "at 13° from a": 1.72}, "birefringence_at_long_wavelengths": 0.068, "birefringence_at_589_nm": 0.073, "abbe_number": 35, "onset_of_direct_absorption_at_1_per_μm_eV": 5.15, "onset_above_band_gap_eV": 0.19, "onset_of_direct_absorption_at_10_per_μm_eV": 5.19, "direct_absorption_at_589_nm_per_μm": 0, "efficiency_of_an_ideal_solar_cell_0.5_μm_thick_by_direct_absorption_percent": 0.0}, "ground_state": {"method": "r²SCAN+rVV10", "program": "dft", "energy_above_hull_meV_per_atom": 261, "magnetic_order": "none"}, "notes_on_the_results": {"notes": ["Every transition is moved up by 0.89 eV, which makes the least direct gap 5.15 eV, as in HSE06. The band gap in HSE06 is 4.96 eV, and without phonons nothing is absorbed between the two.", "The transition across r²SCAN+rVV10's least direct gap, at the zone-boundary point k = (0.5, 0.5, 0), is weak: its Kane energy 2|p|²/m is 0.54 eV, as a mean over polarisations. The first transition at that point whose mean Kane energy is 1 eV or more lies 0.09 eV higher. But absorption is strong just above that gap, so the transition across the least direct gap doesn't describe the edge.", "Some polarisation reaches 1 per μm at 5.15 eV, and at 5.24 eV all of them do, a spread of 0.09 eV. The first polarisation lies at 40° from c and the last at 29° from a, 89° apart.", "Up to 12 eV, the mean ε₂, smoothed by 0.1 eV, has peaks of 1.3 at 5.3 eV and 3.3 at 5.9 eV."]}, "run_times": {"this_property": ["HSE06 single point with band energies (58 atoms, 15 k-points, bands at 8 k-points): 1.7 min on 16 vCPUs (Intel Xeon).", "r²SCAN+rVV10 single point with independent-particle optics (58 atoms, 40 k-points, 20-point k-mesh for the optics, 224 bands, k·p interpolation between the k-points): 68 s on 16 vCPUs (Intel Xeon).", "r²SCAN+rVV10 single point with independent-particle optics (58 atoms, 40 k-points, 1 k-point for the optics, 84 empty bands): 71 s on 16 vCPUs (Intel Xeon).", "Together these used 65 vCPU-minutes."]}}